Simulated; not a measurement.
{"formula": "SnNbMoO6", "space_group": "P4_2nm", "property": "piezoelectric response", "method": {"name": "r²SCAN+U (U = 2.7 eV on Mo), from the Berry phases and stresses of strained cells, the Born charges and the vibrations at Γ, at 0 K, with those charges from Berry phases, and with the electronic permittivity in HSE06, in its magnetic order", "program": "dft", "known_error": "In our tests of r²SCAN on three crystals like wurtzite, d₃₃ was 2 to 20% from the measured one, and a soft crystal's coefficients, or those whose electrons' and atoms' parts largely cancel, can be much further off; none of those tests was on a magnet."}, "notes": ["Perturbation theory here doesn't take r²SCAN with spin, so the electronic permittivity, on which k² and g rest in part, is HSE06's. In our tests HSE06's electronic permittivity was 5% below the measured one in MnO, and 7 to 25% below PBEsol+U's in four oxides.", "The coefficients are the independent ones of one domain, in Voigt's notation, with x along a and y in the plane of a and b. e is for a held strain, and d for a free crystal. Both change sign in the inverted crystal.", "The values leave out spin–orbit coupling.", "The remaining notes are on the crystal's structure and ground state.", "The gap in r²SCAN+U may be too narrow, but a U on Mo or W can also open a gap in a crystal that is really a metal.", "r²SCAN+U can choose the wrong magnetic order, or give one to a crystal that really has none."], "values": {"largest_longitudinal_e_C_per_m2": 0.56, "largest_longitudinal_d_pC_per_N": 2.6, "largest_shear_d_pC_per_N": 5.7, "size_of_hydrostatic_d_pC_per_N": 1.8, "largest_longitudinal_g_mV_m_per_N": 14.9, "largest_thickness_coupling_k2_percent": 0.6, "largest_shear_thickness_coupling_k2_percent": 1.6, "largest_clamped_film_e31f_C_per_m2": 0.61, "largest_harvesting_figure_GPa": 2.2, "e_C_per_m2": {"e15": 0.47, "e31": 0.48, "e33": 0.02}, "d_pC_per_N": {"d15": 5.7, "d31": 1.4, "d33": -0.9}, "elastic_constants_GPa": {"C11": 260, "C12": 195, "C13": 155, "C33": 428, "C44": 82.7, "C66": 207}}, "structure": {"cell": {"a": 4.781, "c": 9.5}, "sites": [["Sn", "2a", 0, 0, 0], ["Nb", "2a", 0, 0, 0.3359], ["Mo", "2a", 0, 0, 0.6672], ["O", "4c", 0.1876, 0.1876, 0.1716], ["O", "4c", 0.196, 0.196, 0.4889], ["O", "4c", 0.202, 0.202, 0.8376]], "relaxed_in": "r²SCAN+U (U = 2.7 eV on Mo)", "starting_structure": "a calculated one from the Alexandria database"}, "ground_state": {"method": "r²SCAN+U", "program": "dft", "energy_above_hull_meV_per_atom": 16, "magnetic_order": "antiferromagnetic"}, "notes_on_the_results": {"notes": ["The longitudinal e is largest in size along any direction 54° from c, at +0.56 C/m². Of that, +0.06 comes from the electrons with the atoms held, and +0.50 from the atoms' shifts, to which the vibration at 249 cm⁻¹ (65% O, 16% Nb and 10% Sn, by kinetic energy) gives +0.30.", "A plate's most nearly longitudinal thickness vibration has a coupling k² of up to 0.6%, with the plate's normal along (x, y, z) = (0.86, 0.00, 0.51). Along it, the static permittivity with the cell held is 19.3, and the stiffness against stretching is 294 GPa. A shear thickness vibration's k² is up to 1.6%, with the normal along any direction normal to c. Its motion is along (x, y, z) = (0.00, 0.00, 1.00) if the normal lies along x, with an e of 0.47 C/m² in size and a stiffness at zero field of 82.7 GPa. The static permittivity along that normal is 19.3.", "In a film that its substrate holds in the plane, the transverse coefficient e₃₁,f, which is the charge on its faces for a stretch in the plane, is up to 0.61 C/m² in size, with the film's normal along (x, y, z) = (0.89, 0.00, 0.45). With that normal, e₃₁,f is −0.61 C/m² for a stretch along (x, y, z) = (−0.45, 0.00, 0.89), against −0.07 for one across that. Of the −0.61, −0.13 comes from the electrons with the atoms held, and −0.48 from the atoms' shifts, which follow the vibration at 249 cm⁻¹ (65% O, 16% Nb and 10% Sn, by kinetic energy). The harvesting figure e₃₁,f²/ε is up to 2.2 GPa, with the normal along (x, y, z) = (0.89, 0.00, 0.45), where the film's relative permittivity is 19.4.", "In size, the largest longitudinal d is 2.6 pC/N, along any direction 57° from c. The largest voltage coefficient g of a plate with electrodes on its faces, which is d over the free crystal's permittivity, both along its normal, is 14.9 mV m/N, along any direction 57° from c. The largest shear coefficient of any cut is 5.7 pC/N in size, with the field along any direction normal to c, and the shear in a plane that contains the field. The hydrostatic coefficient, which is the polarisation that an equal pressure on all sides gives, is 1.8 pC/N in size. For a field along the polar axis, in whichever sense gives the larger result, the least of the three principal strain coefficients is −0.9 pC/N.", "For comparison, the crystal was relaxed again and calculated wholly in PBEsol, with a U of 4.38 eV on Mo. Its volume there is 0.4% smaller. Its gap on the k-mesh is then 1.38 eV. That gives a largest longitudinal e of 0.56 C/m² and d of 2.9 pC/N. That relaxation, and any run in PBEsol with phonons or Berry phases, count in this record's times, but not in its values."]}, "run_times": {"this_property": ["r²SCAN+U finite-difference Γ-point phonons with their ground state (18 atoms, 64 k-points, spin-polarised): 9.7 min on 16 vCPUs (Intel Xeon).", "r²SCAN+U single point with Berry-phase polarisation, 7 runs (18 atoms, 108 k-points, spin-polarised): 49 to 63 s each on 4 vCPUs (Intel Xeon), summing to 6.2 min.", "r²SCAN+U single point with Berry-phase polarisation, 20 runs (18 atoms, spin-polarised): from 8 s (108 k-points) to 49 s (196 k-points) on 16 vCPUs, summing to 7.6 min.", "HSE06 single point (18 atoms, 18 k-points, spin-polarised): 46 s on 16 vCPUs (Intel Xeon).", "HSE06 DFPT permittivity and Born charges with their ground state (18 atoms, 18 k-points, further k-points of its own for the field's response, spin-polarised): 13 min on 16 vCPUs (Intel Xeon).", "PBEsol+U single point, 2 runs (18 atoms, spin-polarised): 37 s (75 k-points) and 77 s (192 k-points) on 4 vCPUs (Intel Xeon).", "PBEsol+U relaxation (18 atoms, 75 k-points, spin-polarised, 5 steps): 19 s on 16 vCPUs (Intel Xeon).", "PBEsol+U single point with band energies, 2 runs (18 atoms, 192 k-points, spin-polarised): 22 s (bands at 58 k-points) and 50 s (bands at 68 k-points) on 16 vCPUs (Intel Xeon).", "PBEsol+U DFPT Γ-point phonons, permittivity and Born charges with their ground state (18 atoms, 100 k-points, further k-points of its own for the field's response, spin-polarised): 6.0 min on 16 vCPUs (Intel Xeon).", "PBEsol+U single point with Berry-phase polarisation, 3 runs (18 atoms, 196 k-points, spin-polarised): 84 s to 1.7 min each on 4 vCPUs (Intel Xeon), summing to 4.7 min.", "PBEsol+U single point with Berry-phase polarisation, 2 runs (18 atoms, 196 k-points, spin-polarised): 55 s each on 16 vCPUs (Intel Xeon).", "Together these used 12 vCPU-hours."]}}